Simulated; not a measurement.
{"formula": "Al5C3N", "space_group": "P6_3mc", "property": "point defect", "of": {"defect": "N on C's site", "site": ["C", "2a", 0, 0, 0.0985]}, "method": {"name": "HSE06 supercell at one k-point, with the atoms held where r²SCAN left them after a search in PBEsol, and corrected for its size", "program": "VASP 6.6.1, with our DFT code for the band gap and the permittivities, and pydefect 0.10.1 for the correction", "known_error": "This sort of defect wasn't checked systematically, but donors' levels deeper than 0.1 eV were 0.3 eV from measured ones on average, and anion vacancies' 0.5 eV."}, "notes": ["Only the nearest neighbours are listed, so longer bonds may be left out.", "The remaining notes are on the crystal's structure and ground state.", "A real form can lie above another if it is made at high pressure or temperature. DFT can also misrank two forms, as r²SCAN puts rutile above anatase, and hcp Co above bcc.", "The gap in r²SCAN is typically 20 to 30% too narrow, by our tests."], "caution": "Some of these results are doubtful; see the notes after them.", "values": {"host_band_gap_eV": 1.63, "stable_charges": [1, 0], "further_charges_may_be_stable": true, "transition_levels": [{"charges": "+1/0", "above_valence_band_eV": null, "below_conduction_band_eV": null}]}, "structure": {"cell": {"a": 3.289, "c": 21.682}, "sites": [["Al", "2a", 0, 0, 0], ["Al", "2a", 0, 0, 0.1883], ["Al", "2b", "1/3", "2/3", 0.0846], ["Al", "2b", "1/3", "2/3", 0.3028], ["Al", "2b", "1/3", "2/3", 0.8946], ["C", "2a", 0, 0, 0.0985], ["C", "2a", 0, 0, 0.3455], ["C", "2b", "1/3", "2/3", 0.9817], ["N", "2b", "1/3", "2/3", 0.218]], "relaxed_in": "r²SCAN", "starting_structure": "a measured one from the Crystallography Open Database"}, "ground_state": {"method": "r²SCAN", "program": "our DFT code", "energy_above_hull_meV_per_atom": 55, "magnetic_order": "none"}, "notes_on_the_results": {"notes": ["Charges from +1 to −1 were calculated, in a supercell of 126 atoms whose images lie 8.7 Å apart. There, at one mean-value k-point, away from Γ, VASP relaxed ten defect structures with PBEsol, and then, with r²SCAN, the best at each charge that the defect held. A relaxation stops, often at its first step in the second functional, once it is predicted to gain under 4 meV more in the first or 8 meV in the second, and that gain is counted. One that runs out of steps may have up to 50 meV left. The size correction (after Kumagai and Oba) uses a static permittivity of 13.8 to 14.4 by axis. Of three sites it is on the one that is lowest at a charge of +1, by 0.03 and 2.32 eV in PBEsol. Its other charges were started only there, and on another site its levels may differ.", "VASP then ran HSE06 on two of the defect's structures and on the perfect cell, with the atoms held. Those are the states that were stable in r²SCAN or might become so, and the hybrid hasn't tested any other charge. The valence-band top is the perfect cell's highest level, moved by r²SCAN's step from its k-point to the true top, and the gap of 1.6 eV is HSE06's by our DFT code.", "As the Fermi level rises through the gap, the defect's charge goes from +1 to 0. (+1/0) isn't settled: at a charge of 0, not every starting structure settled in the search for a distortion that traps its electron. It isn't known whether the defect can turn negative.", "Counting from the valence-band top, the study from r²SCAN's energies, in the same gap, has (+1/0) not settled.", "At a charge of +1, it has 4 Al at 1.91 to 1.94 Å, where C had 5 Al at 1.92 to 2.14 Å (of which 1 Al is now 2.42 Å away).", "In HSE06 some of the charge is in a band at a charge of 0, so that state is left out.", "At a charge of −1 the extra electrons spread widely from each of the search's usual starting structures that settled in PBEsol, whose conduction band lies too low. So four distorted starting structures were relaxed again at a k-point where that band lies 0.91 eV higher. None gave a settled structure with those electrons localised in the gap. A DX centre isn't ruled out.", "These further numbers aren't settled. A state at a charge of 0 isn't counted, since some of the charge is in a band. If it is counted, then by HSE06's own states, at +1 and 0, (+1/0) lies 0.29 eV inside the conduction band. The energy of so spread an electron depends on the cell. At its one k-point, the perfect crystal's lowest empty level lies 0.56 eV above the conduction-band bottom, and the electron gains up to 0.09 eV by exchange with itself.", "The remaining notes are on the crystal's structure and ground state.", "Another structure of this formula, one from the Materials Project in space group P6_3/mmc, lies 9 meV per atom below the crystal."]}, "run_times": {"this_property": ["Our DFT code, r²SCAN single point (18 atoms, 98 k-points): 10 s on 4 vCPUs (AMD EPYC).", "Our DFT code, HSE06 single point (18 atoms, 128 k-points): 36 s on 16 vCPUs (AMD EPYC).", "Our DFT code, r²SCAN single point with band energies (18 atoms, 162 k-points, bands at 4 k-points): 32 s on 4 vCPUs (Intel Xeon).", "Our DFT code, r²SCAN DFPT Γ-point phonons, permittivity and Born charges with their ground state (18 atoms, 128 k-points, further k-points of its own for the field's response): 39 s on 16 vCPUs (AMD EPYC).", "pydefect, finite-size charge corrections, 10 runs: 2 to 5 s each on 4 vCPUs (AMD EPYC), summing to 30 s.", "Its runs, timed or not, include those on the perfect crystal, and the semilocal search for the defect's structures."]}}